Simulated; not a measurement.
{"material": "amorphous W₇₆P₂₄", "nominal_atomic_percent": {"P": 24.0, "W": 76.0}, "how_its_cells_were_made": "The learned potential PET-MAD-S 1.6 cooled 6 melts of about 100 atoms (starting temperature 2900 to 3300 K) at 32 to 37 K/ps, with its pressure corrected to DFT's, to 45% of their starting temperature, and then to 300 K in a few ps. VASP, in r²SCAN at one k-point, without spin, then relaxed each glass's atoms and volume at 0 K. So fast a quench leaves more disorder than a real glass has, and the composition may really crystallise or unmix.", "cells": 6, "density": {"method": "The volume that VASP's r²SCAN gave after the learned potential's quench.", "known_error": "Against 31 measured amorphous metals it was 3% high on average, and its root-mean-square error in a change was 9%.", "g_per_cm3": 15.9}, "resistivity": {"method": "Calculated by the Kubo–Greenwood formula, in r²SCAN without spin, by our plane-wave PAW DFT code, at 500 eV on a shifted 3×3×3 mesh. The formula's delta function is broadened to a half-width of 0.1 eV at 1/e of its height. The cells' conductivities are averaged over the axes and then over the cells. The structure is VASP's relaxed one, with no thermal motion, so the temperature enters only by the Fermi function. Spin–orbit coupling, localisation beyond the cell, and a real sample's impurities, voids and surfaces are left out.", "known_error": "It narrowly missed our bar on 93 measured amorphous metals with under 40% of Mn, Fe and Co. It was about 10% low on average, and the root-mean-square error of the logarithm was 26% (32% among films), against 53% for one constant. By a split made afterwards, the 71 that are based on transition metals give 21% against 28%, with 83% of clearly different pairs in the right order, where our bar is 85%. All ten that measure over 300 µΩ cm came out at 0.4 to 0.7 of that. Only one of the 93 held nitrogen, and none was a boride or phosphide of an early transition metal.", "numerical_tests": "In tests on other cells, a 4×4×4 mesh moved seven resistivities by −2 to +7%. In PBEsol, 200 atoms moved three glasses' by about 1%, and raised a better conductor's by 19%. Our own sum on VASP's matrix elements agreed within 3% in three cells, in r²SCAN and PBEsol.", "cautions": ["Some of these results are doubtful; see the notes after them."], "at_300_k_microohm_cm": 176.0, "its_standard_error_over_the_cells": 2.0, "by_cell_microohm_cm": {"1": 170.0, "2": 186.0, "3": 175.0, "4": 173.0, "5": 179.0, "6": 177.0}, "at_other_broadenings_microohm_cm": {"0.05 eV": 186.0, "0.2 eV": 167.0, "0.4 eV": 156.0}, "notes_on_the_results": {"cautions": ["In cells 1, 2, 3, 4, 5 and 6, the program found no broadening at which the conductivity is level at 300 K.", "Among the checked alloys that were calculated at 100 to 200 µΩ cm, one constant did as well as this method (22%), so a small difference from another such alloy may not be real."]}}, "thermal_conductivity": {"method": "The electrons' part is from the same Kubo–Greenwood sums, in r²SCAN without spin, by our plane-wave PAW DFT code. The vibrations' part is by the harmonic theory of Allen and Feldman, in r²SCAN without spin, by our plane-wave PAW DFT code. That relaxed the atoms of cells 1 and 2 again, and found the force constants by perturbation theory, at 500 eV and Γ with the levels smeared by 0.2 eV. They were interpolated to 4×4×4 wavevectors, and the theory's delta function was given a standard deviation of 0.49 meV. The structure is frozen at every temperature. Anharmonicity and the long free paths of sound waves are left out.", "known_error": "It failed our check on 17 totals from laboratories, with a root-mean-square error of the logarithm of 44%, against 42% for a guess from one resistivity for all. Without one paper's three Fe–Sn films, whose values are indirect, those are 27 and 39%. By a split made afterwards, the seven non-magnetic ones, all bulk glasses of Zr or Pd, give 9 and 15%, but are too few to judge by. The electrons' part has the resistivity's error. In five non-magnetic glasses the vibrations' part was 0.4 to 0.8 of what the measured total leaves after the Wiedemann–Franz law. Only room temperature was compared.", "total_at_300_k_w_per_m_k": 4.71, "electrons_part_at_300_k_w_per_m_k": 4.19, "their_lorenz_number_v2_per_k2": 2.47e-08, "vibrations_part_at_300_k_w_per_m_k": 0.52, "total_by_temperature_w_per_m_k": {"100 K": 1.81, "150 K": 2.56, "200 K": 3.28, "250 K": 3.99, "300 K": 4.71, "400 K": 6.17, "500 K": 7.67, "600 K": 9.21}}, "thermopower": {"method": "The same Kubo–Greenwood sums, in r²SCAN without spin, by our plane-wave PAW DFT code.", "known_error": "It isn't converged in the mesh or the broadening, and halving or doubling that flipped its sign in about a third of 270 alloys. In three papers' nine glasses, eight of them based on Ca or Ga, its sign was right, and its root-mean-square error was 4 µV/K, against 6 for guessing zero. It didn't follow their changes with composition.", "at_300_k_microvolt_per_k": -1.7, "its_standard_error_over_the_cells": 1.0, "at_other_broadenings_microvolt_per_k": {"0.05 eV": -1.5, "0.2 eV": -0.7}}, "density_of_states": {"method": "Our sums over the same levels, in r²SCAN without spin, by our plane-wave PAW DFT code, each broadened by exp(−x²/s²) with s = 0.15 eV, and counting both spins.", "known_error": "It wasn't checked against measurements. A measured Sommerfeld coefficient is larger than the bare one, by the electrons' coupling to vibrations and spins.", "at_the_fermi_level_per_ev_and_atom": 0.54, "bare_sommerfeld_coefficient_mj_per_k2_and_mole_of_atoms": 1.3, "by_depth_below_the_fermi_level_per_ev_and_atom": {"0.5 eV": 0.62, "1 eV": 0.68, "1.5 eV": 0.77, "2 eV": 0.84, "2.5 eV": 0.92, "3 eV": 0.94, "3.5 eV": 0.91, "4 eV": 0.8, "4.5 eV": 0.66, "5 eV": 0.55, "5.5 eV": 0.48, "6 eV": 0.48, "6.5 eV": 0.44, "7 eV": 0.4, "7.5 eV": 0.38, "8 eV": 0.33}}, "thermodynamics": {"method": "Our harmonic sums over the modes of cells 1 and 2, in r²SCAN without spin, by our plane-wave PAW DFT code, at constant volume and with no part for electrons or spins.", "known_error": "They weren't checked against measurements. They leave out anharmonicity, expansion, the glass transition and the configurational entropy.", "heat_capacity_j_per_g_k": {"100 K": 0.104, "150 K": 0.129, "200 K": 0.143, "250 K": 0.151, "300 K": 0.156, "400 K": 0.162, "500 K": 0.164, "600 K": 0.166}, "vibrational_entropy_at_300_k_j_per_k_and_mole_of_atoms": 33.5, "zero_point_energy_mev_per_atom": 34.3}, "run_times": ["r²SCAN ground state and Kubo–Greenwood sums in our DFT code, 6 runs (100 atoms): 191 to 230 s each on 16 vCPUs (AMD EPYC).", "r²SCAN relaxation, perturbation theory and Allen–Feldman sums in our DFT code, 2 runs (100 atoms): 651 to 670 s each on 16 vCPUs (AMD EPYC)."]}